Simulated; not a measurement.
{"formula": "YTiP", "space_group": "P4/nmm", "property": "orbital make-up of the electronic states", "method": {"name": "r²SCAN, with Löwdin's projections of the states", "program": "our DFT code", "known_error": "In our tests on 61 crystals, our DFT code and VASP agreed within 0.05 eV on a centre and 1 point on a share nine times in ten, but another choice of orbitals often changes a share by 10 to 60% of itself, and typically moves a centre by 0.1 eV, or by 0.3 for an early metal's d and 0.7 for a metal's p."}, "notes": ["Our DFT code projects the states on free atoms' orbitals, made orthogonal by Löwdin's method, and our own script averages over energy, so counts and shares are approximate.", "A shell's centre is the mean energy of the middle 80% of its filled states, over all its element's atoms, and its marks are the means around their 10% and 90% points. Its count includes its share of the bonds, so a formally empty shell has one too.", "Energies are from the Fermi level, and states are counted down to −17 eV. A shell may have gaps between its marks, so its centre is a mean and needn't be a level. Weight in a distant band can pull a mark far out, and the centre too.", "Densities of states are of both spins, and are converged to about 5%, except beside narrow peaks and in dips. Those at the Fermi level are averaged over about 0.1 eV, so beside a steep edge they take in its tail.", "The rest of the states lies in shells that aren't named, such as most elements' outer s, or in no orbital, as between the atoms. Most metals' empty p shells aren't projected on, so their neighbours' counts and shares take in part of that weight.", "The d shell of Y is wide enough to take in part of the neighbours' states, so its weight in the filled states and at the Fermi level can be too high.", "The remaining notes are on the crystal's structure and ground state.", "r²SCAN can give a metal moments that are too large, or that the real one lacks, and can choose the wrong order."], "structure": {"origin_choice": 2, "cell": {"a": 3.87, "c": 7.587}, "sites": [["Y", "2c", 0.25, 0.25, 0.3528], ["Ti", "2a", 0.75, 0.25, 0], ["P", "2c", 0.25, 0.25, 0.768]], "relaxed_in": "r²SCAN", "starting_structure": "a calculated one from the Open Quantum Materials Database"}, "values": {"filled_shells": {"Y 4d": {"electrons_per_atom": 2.2, "centre_eV": -2.33, "lower_mark_eV": null, "upper_mark_eV": -0.4}, "Ti 3d": {"electrons_per_atom": 3.0, "centre_eV": -1.46, "lower_mark_eV": -4.6, "upper_mark_eV": -0.3}, "P 3p": {"electrons_per_atom": 3.9, "centre_eV": -3.87, "lower_mark_eV": -5.1, "upper_mark_eV": -2.7}}, "states_at_the_fermi_level_per_eV_per_atom": 0.52, "mean_states_per_eV_per_atom_in_ranges_from_the_fermi_level": {"−1.5 to 0 eV": 0.87, "−0.3 to 0 eV": 0.58, "0 to 0.3 eV": 0.62, "0 to 1.5 eV": 0.64}, "shares_at_the_fermi_level_percent": {"Ti 3d": 53, "Y 4d": 37, "P 3p": 2, "the rest": 8}, "states_at_the_fermi_level_per_eV_per_atom_of_its_element": {"Y 4d": 0.58, "Ti 3d": 0.83, "P 3p": 0.039}}, "ground_state": {"method": "r²SCAN", "program": "our DFT code", "energy_above_hull_meV_per_atom": 20, "magnetic_order": "ferromagnetic"}, "notes_on_the_results": {"notes": ["Part of Y 4d lies far down, among the s bands, which pull its lower mark down to −7.5 eV, so that isn't given as a value.", "Within 1.5 eV of the Fermi level the density of states, per eV and atom and averaged over about 0.1 eV, is highest (1.66) at −1.10 eV. It stays above half of that from −1.28 to −0.78 eV. Within 1.5 eV of the Fermi level it is lowest (0.19) at the lower end of that range."]}, "run_times": {"this_property": ["Our DFT code, r²SCAN single point with density of states (6 atoms, 405 k-points, 2,601-point k-mesh for the density of states, spin-polarised): 23 s on 16 vCPUs (AMD EPYC)."]}}